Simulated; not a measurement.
{"series": "elimination from an adsorbed fragment, as the site's atoms change (reaction: SnCl₃* + H* → SnCl₂* + HCl(g); crystal: Si; face: (001)-2×1; cover of the other sites: H; site: the two atoms of one dimer)", "what_changes": "the site's atoms", "about": "These values are gathered from the members' own records, and the series may have further members that aren't given here. A pair of members is compared in the methods that have both. The methods disagree on it if two put it in opposite orders, each by more than any stated margin, and it's otherwise too close to tell if one is within that margin. Signs are counted likewise. A percentage is null where the mean size is within the margin. Agreement between methods doesn't show that they're right.", "quantities": [{"quantity": "the barrier from the lowest earlier minimum on the surface to the saddle, in eV", "methods_and_checks": ["Plane-wave PAW DFT on slabs in VASP 6.6.1, with no zero-point terms. A learned potential proposed the structures, r²SCAN+rVV10 converged them, and any other method is a single point on those. This sort of step hasn't been checked against measurements. Where 17 of our saddles' energies from the gas were set against experiments, mostly for small molecules on silicon and metals, r²SCAN+rVV10 was off by 0.38 eV on average (70% of their mean size), and too low in 16. On the same structures the error was 0.30 eV (55%) in rev-vdW-DF2, 0.28 eV (51%) in RPBE. These checks, and any counts of repeated searches, are from calculations in our DFT code, another code. On our DFT code's structures for 81 cases, VASP's barriers and energies differed from that code's by a mean 0.016 eV in r²SCAN+rVV10 (1.4% of their mean size), by 0.009 eV or less in HSE06-D3(BJ) and RPBE (under 1%), and by 0.031 eV in rev-vdW-DF2 (3%). In the 38 quickest of 64 cases that were repeated whole, r²SCAN+rVV10's values differed by a median 0.013 eV (1%). But three of those searches ended with another path or site, and had values up to fourfold, or 1.5 eV, apart. RPBE has no dispersion term, so can put a state that dispersion binds, as it does a large adsorbed molecule, far too high. The methods' agreement is therefore also counted without it."], "members": [{"member": "at the two atoms of one dimer (Ge–SnCl₃ and Ge–H)", "note": "Its own record lists a doubt. In one of its states a bare dimer is flat, and the methods disagree on what that costs. Its saddle is very loose, or another motion's.", "r²SCAN+rVV10": 2.05, "HSE06-D3(BJ)": 2.03, "rev-vdW-DF2": 1.8, "RPBE": 1.99}, {"member": "at the two atoms of one dimer (Si–SnCl₃ and Si–H)", "note": "Its own record lists a doubt. In one of its states a bare dimer is flat, and the methods disagree on what that costs.", "r²SCAN+rVV10": 2.57, "HSE06-D3(BJ)": 2.69, "rev-vdW-DF2": 2.25, "RPBE": 2.37}], "agreement": {"margin": 0.03, "all methods but RPBE": {"on_each_member's_sign": {"agree": 2, "disagree": 0}, "on_each_pair's_order": {"agree": 1, "disagree": 0}}, "all methods": {"on_each_member's_sign": {"agree": 2, "disagree": 0}, "on_each_pair's_order": {"agree": 1, "disagree": 0}}, "HSE06-D3(BJ) against r²SCAN+rVV10": {"on_each_member's_sign": {"agree": 2, "disagree": 0}, "on_each_pair's_order": {"agree": 1, "disagree": 0}, "mean_difference": 0.05, "mean_absolute_difference_as_percent_of_the_mean_size": 3.0, "mean_absolute_difference_in_changes_between_members_as_percent_of_their_mean_size": 26.9}, "rev-vdW-DF2 against r²SCAN+rVV10": {"on_each_member's_sign": {"agree": 2, "disagree": 0}, "on_each_pair's_order": {"agree": 1, "disagree": 0}, "mean_difference": -0.285, "mean_absolute_difference_as_percent_of_the_mean_size": 12.3, "mean_absolute_difference_in_changes_between_members_as_percent_of_their_mean_size": 13.5}, "RPBE against r²SCAN+rVV10": {"on_each_member's_sign": {"agree": 2, "disagree": 0}, "on_each_pair's_order": {"agree": 1, "disagree": 0}, "mean_difference": -0.13, "mean_absolute_difference_as_percent_of_the_mean_size": 5.6, "mean_absolute_difference_in_changes_between_members_as_percent_of_their_mean_size": 26.9}}}, {"quantity": "the largest rise on the whole way from the reactants to the products, any desorption included, in eV", "methods_and_checks": ["Plane-wave PAW DFT on slabs in VASP 6.6.1, with no zero-point terms. A learned potential proposed the structures, r²SCAN+rVV10 converged them, and any other method is a single point on those. This sort of step hasn't been checked against measurements. Where 17 of our saddles' energies from the gas were set against experiments, mostly for small molecules on silicon and metals, r²SCAN+rVV10 was off by 0.38 eV on average (70% of their mean size), and too low in 16. On the same structures the error was 0.30 eV (55%) in rev-vdW-DF2, 0.28 eV (51%) in RPBE. These checks, and any counts of repeated searches, are from calculations in our DFT code, another code. On our DFT code's structures for 81 cases, VASP's barriers and energies differed from that code's by a mean 0.016 eV in r²SCAN+rVV10 (1.4% of their mean size), by 0.009 eV or less in HSE06-D3(BJ) and RPBE (under 1%), and by 0.031 eV in rev-vdW-DF2 (3%). In the 38 quickest of 64 cases that were repeated whole, r²SCAN+rVV10's values differed by a median 0.013 eV (1%). But three of those searches ended with another path or site, and had values up to fourfold, or 1.5 eV, apart. RPBE has no dispersion term, so can put a state that dispersion binds, as it does a large adsorbed molecule, far too high. The methods' agreement is therefore also counted without it."], "members": [{"member": "at the two atoms of one dimer (Ge–SnCl₃ and Ge–H)", "note": "Its own record lists a doubt. In one of its states a bare dimer is flat, and the methods disagree on what that costs. Its saddle is very loose, or another motion's.", "r²SCAN+rVV10": 2.05, "HSE06-D3(BJ)": 2.03, "rev-vdW-DF2": 1.8, "RPBE": 1.99}, {"member": "at the two atoms of one dimer (Si–SnCl₃ and Si–H)", "note": "Its own record lists a doubt. In one of its states a bare dimer is flat, and the methods disagree on what that costs.", "r²SCAN+rVV10": 2.57, "HSE06-D3(BJ)": 2.69, "rev-vdW-DF2": 2.25, "RPBE": 2.37}], "agreement": {"margin": 0.03, "all methods but RPBE": {"on_each_member's_sign": {"agree": 2, "disagree": 0}, "on_each_pair's_order": {"agree": 1, "disagree": 0}}, "all methods": {"on_each_member's_sign": {"agree": 2, "disagree": 0}, "on_each_pair's_order": {"agree": 1, "disagree": 0}}, "HSE06-D3(BJ) against r²SCAN+rVV10": {"on_each_member's_sign": {"agree": 2, "disagree": 0}, "on_each_pair's_order": {"agree": 1, "disagree": 0}, "mean_difference": 0.05, "mean_absolute_difference_as_percent_of_the_mean_size": 3.0, "mean_absolute_difference_in_changes_between_members_as_percent_of_their_mean_size": 26.9}, "rev-vdW-DF2 against r²SCAN+rVV10": {"on_each_member's_sign": {"agree": 2, "disagree": 0}, "on_each_pair's_order": {"agree": 1, "disagree": 0}, "mean_difference": -0.285, "mean_absolute_difference_as_percent_of_the_mean_size": 12.3, "mean_absolute_difference_in_changes_between_members_as_percent_of_their_mean_size": 13.5}, "RPBE against r²SCAN+rVV10": {"on_each_member's_sign": {"agree": 2, "disagree": 0}, "on_each_pair's_order": {"agree": 1, "disagree": 0}, "mean_difference": -0.13, "mean_absolute_difference_as_percent_of_the_mean_size": 5.6, "mean_absolute_difference_in_changes_between_members_as_percent_of_their_mean_size": 26.9}}}]}